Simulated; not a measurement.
{"formula": "Li2TbSbSe4", "space_group": "P2/m", "property": "refractive index and optical absorption", "method": {"name": "r²SCAN by independent particles, moved to HSE06's gap, without excitons, local fields, phonons or spin–orbit coupling", "program": "our DFT code", "known_error": "We have no test with 4f electrons held in the core, and in our tests on 54 other crystals with direct gaps over 1.2 eV, it missed the refractive index measured below the gap by 3% on average."}, "notes": ["If p, d or f levels of Sb form a band edge, spin–orbit coupling mixes them, which can shrink the spread between polarisations. The 4f electrons of Tb are held in the core, so every transition from or to them is missing, and the real crystal can absorb light below these onsets.", "The onsets share the error of HSE06's gap. In our tests on six semiconductors with 4f electrons in the core, HSE06's gap was narrower than the measured one, mostly an edge of absorption, by 0.35 eV on average and by up to 0.6.", "Coordinates of k are in the reciprocal axes of the conventional cell.", "The remaining notes are on the crystal's structure and ground state.", "Tb is calculated as trivalent, with its 4f electrons held in the core, so their moment and levels are left out. Its PAW file is pslibrary's, regenerated with an added f projector that was set by agreement with VASP.", "The gap in r²SCAN is typically 20 to 30% too narrow, by our tests.", "The ground state's values with spin–orbit coupling are our DFT code's without it, plus the changes that VASP finds in r²SCAN, since our DFT code can't add it with our PAW files that hold 4f electrons in the core."], "caution": "Some of these results are doubtful; see the notes after them.", "values": {"refractive_index_at_long_wavelengths": 3.02, "electronic_permittivity": 9.12, "refractive_index_at_589_nm": 3.59, "refractive_index_at_589_nm_by_polarisation": {"at 7° from a": 3.33, "along b": 3.67, "nearly perpendicular to the ab plane": 3.76}, "birefringence_at_long_wavelengths": 0.197, "birefringence_at_589_nm": 0.435, "abbe_number": null, "onset_of_direct_absorption_at_1_per_μm_eV": 2.17, "onset_above_band_gap_eV": 0.59, "onset_of_direct_absorption_at_10_per_μm_eV": 2.7, "direct_absorption_at_589_nm_per_μm": 0.57, "efficiency_of_an_ideal_solar_cell_0.5_μm_thick_by_direct_absorption_percent": 13.0}, "structure": {"cell": {"a": 6.916, "b": 4.058, "c": 7.074, "beta": 109.92}, "sites": [["Li", "1a", 0, 0, 0], ["Li", "1f", 0, 0.5, 0.5], ["Tb", "1e", 0.5, 0.5, 0], ["Sb", "1g", 0.5, 0, 0.5], ["Se", "2m", 0.2476, 0, 0.7478], ["Se", "2n", 0.2448, 0.5, 0.2473]], "relaxed_in": "r²SCAN", "starting_structure": "a calculated one from the Alexandria database"}, "ground_state": {"method": "r²SCAN", "program": "our DFT code", "energy_above_hull_meV_per_atom": 12, "magnetic_order_without_4f_moments": "none"}, "notes_on_the_results": {"notes": ["Every transition is moved up by 0.27 eV, which makes the least direct gap 2.06 eV, as in HSE06. The band gap in HSE06 is 1.57 eV, and without phonons nothing is absorbed between the two.", "The transition across r²SCAN's least direct gap, at the zone-boundary point k = (0, 0, 0.5), is allowed: its Kane energy 2|p|²/m is 1.30 eV, as a mean over polarisations.", "Some polarisation reaches 1 per μm at 2.08 eV, and at 2.62 eV all of them do, a spread of 0.54 eV. The first polarisation lies nearly perpendicular to the ab plane and the last along b, 90° apart.", "Up to 9 eV, the mean ε₂, smoothed by 0.1 eV, has peaks of 13 at 3.0 eV, 17 at 4.0 eV and 7.4 at 6.5 eV.", "Light of 589 nm lies above the direct gap, so the index there is the real part of a complex one, which we haven't tested and which can change fast with the wavelength. The mean index rises by 0.6795 from 656 to 486 nm, for an Abbe number of 3.8, which doesn't count, since the crystal absorbs at or near those wavelengths.", "Sunlight (AM1.5G) offers 26.4 mA/cm² above the band gap of 1.57 eV, of which a film 500 nm thick on a mirror, with no reflection at its front, absorbs 11.3 by direct transitions. With only the radiative loss of a perfect absorber with that gap, a film's efficiency would be 13.0%. With so indirect a gap a real film also absorbs with a phonon's help, as silicon does, and could be far more efficient.", "Spin–orbit coupling, which is left out, narrows the least direct gap by an estimated 0.07 eV, and may move the onsets by as much."]}, "run_times": {"this_property": ["Our DFT code, HSE06 single point with band energies (8 atoms, 80 k-points, bands at 4 k-points): 2.6 min on 16 vCPUs (Intel Xeon).", "Our DFT code, r²SCAN single point with independent-particle optics (8 atoms, 96 k-points, 24-point k-mesh for the optics, 89 bands, k·p interpolation between the k-points): 68 s on 4 vCPUs (Intel Xeon).", "Our DFT code, r²SCAN single point with independent-particle optics (8 atoms, 96 k-points, 1 k-point for the optics, 20 empty bands): 27 s on 4 vCPUs (Intel Xeon).", "Together these used 49 vCPU-minutes."]}}